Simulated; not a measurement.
{"series": "A molecule breaks one of a surface atom's bonds (the etchant: HF; the proton's relay: iPrOH; the surface: α-cristobalite SiO₂(101) with 4.9 single silanols per nm²; the site: 1; the atom's end groups at first: F; the kind of bond: one to the solid; the earlier steps' gas: HF)", "what_changes": "the number of earlier steps on that atom", "about": "These values are gathered from the members' own records, and the series may have further members that aren't given here. A pair of members is compared in the methods that have both. The methods disagree on it if two put it in opposite orders, each by more than any stated margin, and it's otherwise too close to tell if one is within that margin. Signs are counted likewise. A percentage is null where the mean size is within the margin. Agreement between methods doesn't show that they're right.", "quantities": [{"quantity": "the barrier from the lowest earlier minimum on the surface to the saddle, in eV", "methods_and_checks": [{"for": ["0, (*O)₃SiF, bond to *O (a back bond)"], "about": "Plane-wave PAW DFT on slabs in VASP 6.6.1, with no zero-point terms. A learned potential proposed the structures, r²SCAN+rVV10 converged them, and any other method is a single point on those. Where 17 saddles from the same search were set against experiments, mostly for small molecules on silicon and metals, r²SCAN+rVV10's energy from the gas was off by 0.38 eV on average (70% of their mean size), and too low in 16. Against seven measured activation energies of eliminations from silanes, halodisilanes and germanes in the gas, r²SCAN+rVV10 with zero-point terms was off by 0.18 eV on average (8%), and missed our mark on the changes between like reactions (0.28 eV off, or about 100% of their mean size). On those molecules ωB97M-V (7%) and CCSD(T) (5%) met our marks. The highest step of one atom's removal didn't predict the measured activation energies of eight whole etches of Si and SiO₂, and missed our mark. Three of those, all by halogens or their atoms, had a stage for which no path to a stable product was found, and the other five were off by 0.8 eV on average (about 80%). These checks, and any counts of repeated searches, are from calculations in our DFT code, another code. The quickest 26 of 28 steps that were searched afresh in both codes had the same sort of outcome, though in one a search found only a part of the path. Their r²SCAN+rVV10 barriers and other energies differed by a mean 0.018 eV (under 2%), and by at most 0.05 eV but for two reaction energies (0.13 and 0.28 eV), whose searches probably found different products. The other 2 weren't compared. RPBE has no dispersion term, so can put a state that dispersion binds, as it does a large adsorbed molecule, far too high. The methods' agreement is therefore also counted without it. A value “on a cluster” is a hybrid's on the slab, corrected to the named method on a cluster that is cut from it, and so isn't independent of that hybrid's."}, {"for": ["2, (*O)SiF₃, bond to *O (a back bond)"], "about": "Plane-wave PAW DFT on slabs in VASP 6.6.1, with no zero-point terms. A learned potential proposed the structures, r²SCAN+rVV10 converged them, and any other method is a single point on those. Where 17 saddles from the same search were set against experiments, mostly for small molecules on silicon and metals, r²SCAN+rVV10's energy from the gas was off by 0.38 eV on average (70% of their mean size), and too low in 16. Against seven measured activation energies of eliminations from silanes, halodisilanes and germanes in the gas, r²SCAN+rVV10 with zero-point terms was off by 0.18 eV on average (8%), and missed our mark on the changes between like reactions (0.28 eV off, or about 100% of their mean size). On those molecules ωB97M-V (7%) and CCSD(T) (5%) met our marks. The highest step of one atom's removal didn't predict the measured activation energies of eight whole etches of Si and SiO₂, and missed our mark. Three of those, all by halogens or their atoms, had a stage for which no path to a stable product was found, and the other five were off by 0.8 eV on average (about 80%). These checks, and any counts of repeated searches, are from calculations in our DFT code, another code. The quickest 26 of 28 steps that were searched afresh in both codes had the same sort of outcome, though in one a search found only a part of the path. Their r²SCAN+rVV10 barriers and other energies differed by a mean 0.018 eV (under 2%), and by at most 0.05 eV but for two reaction energies (0.13 and 0.28 eV), whose searches probably found different products. The other 2 weren't compared. RPBE has no dispersion term, so can put a state that dispersion binds, as it does a large adsorbed molecule, far too high. The methods' agreement is therefore also counted without it."}]}, {"quantity": "the largest rise on the whole way from the reactants to the products, any desorption included, in eV", "methods_and_checks": [{"for": ["0, (*O)₃SiF, bond to *O (a back bond)"], "about": "Plane-wave PAW DFT on slabs in VASP 6.6.1, with no zero-point terms. A learned potential proposed the structures, r²SCAN+rVV10 converged them, and any other method is a single point on those. Where 17 saddles from the same search were set against experiments, mostly for small molecules on silicon and metals, r²SCAN+rVV10's energy from the gas was off by 0.38 eV on average (70% of their mean size), and too low in 16. Against seven measured activation energies of eliminations from silanes, halodisilanes and germanes in the gas, r²SCAN+rVV10 with zero-point terms was off by 0.18 eV on average (8%), and missed our mark on the changes between like reactions (0.28 eV off, or about 100% of their mean size). On those molecules ωB97M-V (7%) and CCSD(T) (5%) met our marks. The highest step of one atom's removal didn't predict the measured activation energies of eight whole etches of Si and SiO₂, and missed our mark. Three of those, all by halogens or their atoms, had a stage for which no path to a stable product was found, and the other five were off by 0.8 eV on average (about 80%). These checks, and any counts of repeated searches, are from calculations in our DFT code, another code. The quickest 26 of 28 steps that were searched afresh in both codes had the same sort of outcome, though in one a search found only a part of the path. Their r²SCAN+rVV10 barriers and other energies differed by a mean 0.018 eV (under 2%), and by at most 0.05 eV but for two reaction energies (0.13 and 0.28 eV), whose searches probably found different products. The other 2 weren't compared. RPBE has no dispersion term, so can put a state that dispersion binds, as it does a large adsorbed molecule, far too high. The methods' agreement is therefore also counted without it. A value “on a cluster” is a hybrid's on the slab, corrected to the named method on a cluster that is cut from it, and so isn't independent of that hybrid's."}, {"for": ["2, (*O)SiF₃, bond to *O (a back bond)"], "about": "Plane-wave PAW DFT on slabs in VASP 6.6.1, with no zero-point terms. A learned potential proposed the structures, r²SCAN+rVV10 converged them, and any other method is a single point on those. Where 17 saddles from the same search were set against experiments, mostly for small molecules on silicon and metals, r²SCAN+rVV10's energy from the gas was off by 0.38 eV on average (70% of their mean size), and too low in 16. Against seven measured activation energies of eliminations from silanes, halodisilanes and germanes in the gas, r²SCAN+rVV10 with zero-point terms was off by 0.18 eV on average (8%), and missed our mark on the changes between like reactions (0.28 eV off, or about 100% of their mean size). On those molecules ωB97M-V (7%) and CCSD(T) (5%) met our marks. The highest step of one atom's removal didn't predict the measured activation energies of eight whole etches of Si and SiO₂, and missed our mark. Three of those, all by halogens or their atoms, had a stage for which no path to a stable product was found, and the other five were off by 0.8 eV on average (about 80%). These checks, and any counts of repeated searches, are from calculations in our DFT code, another code. The quickest 26 of 28 steps that were searched afresh in both codes had the same sort of outcome, though in one a search found only a part of the path. Their r²SCAN+rVV10 barriers and other energies differed by a mean 0.018 eV (under 2%), and by at most 0.05 eV but for two reaction energies (0.13 and 0.28 eV), whose searches probably found different products. The other 2 weren't compared. RPBE has no dispersion term, so can put a state that dispersion binds, as it does a large adsorbed molecule, far too high. The methods' agreement is therefore also counted without it."}]}, {"quantity": "the saddle's energy from the gas, in eV", "methods_and_checks": [{"for": ["0, (*O)₃SiF, bond to *O (a back bond)"], "about": "Plane-wave PAW DFT on slabs in VASP 6.6.1, with no zero-point terms. A learned potential proposed the structures, r²SCAN+rVV10 converged them, and any other method is a single point on those. Where 17 saddles from the same search were set against experiments, mostly for small molecules on silicon and metals, r²SCAN+rVV10's energy from the gas was off by 0.38 eV on average (70% of their mean size), and too low in 16. Against seven measured activation energies of eliminations from silanes, halodisilanes and germanes in the gas, r²SCAN+rVV10 with zero-point terms was off by 0.18 eV on average (8%), and missed our mark on the changes between like reactions (0.28 eV off, or about 100% of their mean size). On those molecules ωB97M-V (7%) and CCSD(T) (5%) met our marks. The highest step of one atom's removal didn't predict the measured activation energies of eight whole etches of Si and SiO₂, and missed our mark. Three of those, all by halogens or their atoms, had a stage for which no path to a stable product was found, and the other five were off by 0.8 eV on average (about 80%). These checks, and any counts of repeated searches, are from calculations in our DFT code, another code. The quickest 26 of 28 steps that were searched afresh in both codes had the same sort of outcome, though in one a search found only a part of the path. Their r²SCAN+rVV10 barriers and other energies differed by a mean 0.018 eV (under 2%), and by at most 0.05 eV but for two reaction energies (0.13 and 0.28 eV), whose searches probably found different products. The other 2 weren't compared. RPBE has no dispersion term, so can put a state that dispersion binds, as it does a large adsorbed molecule, far too high. The methods' agreement is therefore also counted without it. A value “on a cluster” is a hybrid's on the slab, corrected to the named method on a cluster that is cut from it, and so isn't independent of that hybrid's."}, {"for": ["2, (*O)SiF₃, bond to *O (a back bond)"], "about": "Plane-wave PAW DFT on slabs in VASP 6.6.1, with no zero-point terms. A learned potential proposed the structures, r²SCAN+rVV10 converged them, and any other method is a single point on those. Where 17 saddles from the same search were set against experiments, mostly for small molecules on silicon and metals, r²SCAN+rVV10's energy from the gas was off by 0.38 eV on average (70% of their mean size), and too low in 16. Against seven measured activation energies of eliminations from silanes, halodisilanes and germanes in the gas, r²SCAN+rVV10 with zero-point terms was off by 0.18 eV on average (8%), and missed our mark on the changes between like reactions (0.28 eV off, or about 100% of their mean size). On those molecules ωB97M-V (7%) and CCSD(T) (5%) met our marks. The highest step of one atom's removal didn't predict the measured activation energies of eight whole etches of Si and SiO₂, and missed our mark. Three of those, all by halogens or their atoms, had a stage for which no path to a stable product was found, and the other five were off by 0.8 eV on average (about 80%). These checks, and any counts of repeated searches, are from calculations in our DFT code, another code. The quickest 26 of 28 steps that were searched afresh in both codes had the same sort of outcome, though in one a search found only a part of the path. Their r²SCAN+rVV10 barriers and other energies differed by a mean 0.018 eV (under 2%), and by at most 0.05 eV but for two reaction energies (0.13 and 0.28 eV), whose searches probably found different products. The other 2 weren't compared. RPBE has no dispersion term, so can put a state that dispersion binds, as it does a large adsorbed molecule, far too high. The methods' agreement is therefore also counted without it."}]}, {"quantity": "the adsorption energy, in eV", "methods_and_checks": [{"for": ["0, (*O)₃SiF, bond to *O (a back bond)"], "about": "Plane-wave PAW DFT on slabs in VASP 6.6.1, with no zero-point terms. A learned potential proposed the structures, r²SCAN+rVV10 converged them, and any other method is a single point on those. Where 17 saddles from the same search were set against experiments, mostly for small molecules on silicon and metals, r²SCAN+rVV10's energy from the gas was off by 0.38 eV on average (70% of their mean size), and too low in 16. Against seven measured activation energies of eliminations from silanes, halodisilanes and germanes in the gas, r²SCAN+rVV10 with zero-point terms was off by 0.18 eV on average (8%), and missed our mark on the changes between like reactions (0.28 eV off, or about 100% of their mean size). On those molecules ωB97M-V (7%) and CCSD(T) (5%) met our marks. The highest step of one atom's removal didn't predict the measured activation energies of eight whole etches of Si and SiO₂, and missed our mark. Three of those, all by halogens or their atoms, had a stage for which no path to a stable product was found, and the other five were off by 0.8 eV on average (about 80%). These checks, and any counts of repeated searches, are from calculations in our DFT code, another code. The quickest 26 of 28 steps that were searched afresh in both codes had the same sort of outcome, though in one a search found only a part of the path. Their r²SCAN+rVV10 barriers and other energies differed by a mean 0.018 eV (under 2%), and by at most 0.05 eV but for two reaction energies (0.13 and 0.28 eV), whose searches probably found different products. The other 2 weren't compared. RPBE has no dispersion term, so can put a state that dispersion binds, as it does a large adsorbed molecule, far too high. The methods' agreement is therefore also counted without it. A value “on a cluster” is a hybrid's on the slab, corrected to the named method on a cluster that is cut from it, and so isn't independent of that hybrid's."}, {"for": ["2, (*O)SiF₃, bond to *O (a back bond)"], "about": "Plane-wave PAW DFT on slabs in VASP 6.6.1, with no zero-point terms. A learned potential proposed the structures, r²SCAN+rVV10 converged them, and any other method is a single point on those. Where 17 saddles from the same search were set against experiments, mostly for small molecules on silicon and metals, r²SCAN+rVV10's energy from the gas was off by 0.38 eV on average (70% of their mean size), and too low in 16. Against seven measured activation energies of eliminations from silanes, halodisilanes and germanes in the gas, r²SCAN+rVV10 with zero-point terms was off by 0.18 eV on average (8%), and missed our mark on the changes between like reactions (0.28 eV off, or about 100% of their mean size). On those molecules ωB97M-V (7%) and CCSD(T) (5%) met our marks. The highest step of one atom's removal didn't predict the measured activation energies of eight whole etches of Si and SiO₂, and missed our mark. Three of those, all by halogens or their atoms, had a stage for which no path to a stable product was found, and the other five were off by 0.8 eV on average (about 80%). These checks, and any counts of repeated searches, are from calculations in our DFT code, another code. The quickest 26 of 28 steps that were searched afresh in both codes had the same sort of outcome, though in one a search found only a part of the path. Their r²SCAN+rVV10 barriers and other energies differed by a mean 0.018 eV (under 2%), and by at most 0.05 eV but for two reaction energies (0.13 and 0.28 eV), whose searches probably found different products. The other 2 weren't compared. RPBE has no dispersion term, so can put a state that dispersion binds, as it does a large adsorbed molecule, far too high. The methods' agreement is therefore also counted without it."}], "members": [{"member": "0, (*O)₃SiF, bond to *O (a back bond)", "note": "Its own record lists a doubt.", "r²SCAN+rVV10": -1.51, "CCSD(T) on a cluster": -1.31, "HSE06-D3(BJ)": -1.37, "rev-vdW-DF2": -1.38, "RPBE": -0.46, "ωB97M-V on a cluster": -1.37}, {"member": "2, (*O)SiF₃, bond to *O (a back bond)", "note": "Its own record lists a doubt.", "r²SCAN+rVV10": -1.71, "HSE06-D3(BJ)": -1.59, "rev-vdW-DF2": -1.63, "RPBE": -0.63}], "agreement": {"margin": 0.03, "all methods but CCSD(T) on a cluster and RPBE and ωB97M-V on a cluster": {"on_each_member's_sign": {"agree": 2, "disagree": 0}, "on_each_pair's_order": {"agree": 1, "disagree": 0}}, "all methods": {"on_each_member's_sign": {"agree": 2, "disagree": 0}, "on_each_pair's_order": {"agree": 1, "disagree": 0}}, "HSE06-D3(BJ) against r²SCAN+rVV10": {"on_each_member's_sign": {"agree": 2, "disagree": 0}, "on_each_pair's_order": {"agree": 1, "disagree": 0}, "mean_difference": 0.13, "mean_absolute_difference_as_percent_of_the_mean_size": 8.1, "mean_absolute_difference_in_changes_between_members_as_percent_of_their_mean_size": 10.0}, "rev-vdW-DF2 against r²SCAN+rVV10": {"on_each_member's_sign": {"agree": 2, "disagree": 0}, "on_each_pair's_order": {"agree": 1, "disagree": 0}, "mean_difference": 0.105, "mean_absolute_difference_as_percent_of_the_mean_size": 6.5, "mean_absolute_difference_in_changes_between_members_as_percent_of_their_mean_size": 25.0}, "RPBE against r²SCAN+rVV10": {"on_each_member's_sign": {"agree": 2, "disagree": 0}, "on_each_pair's_order": {"agree": 1, "disagree": 0}, "mean_difference": 1.06, "mean_absolute_difference_as_percent_of_the_mean_size": 66.1, "mean_absolute_difference_in_changes_between_members_as_percent_of_their_mean_size": 15.0}}}, {"quantity": "the reaction energy, in eV", "methods_and_checks": [{"for": ["0, (*O)₃SiF, bond to *O (a back bond)"], "about": "Plane-wave PAW DFT on slabs in VASP 6.6.1, with no zero-point terms. A learned potential proposed the structures, r²SCAN+rVV10 converged them, and any other method is a single point on those. Where 17 saddles from the same search were set against experiments, mostly for small molecules on silicon and metals, r²SCAN+rVV10's energy from the gas was off by 0.38 eV on average (70% of their mean size), and too low in 16. Against seven measured activation energies of eliminations from silanes, halodisilanes and germanes in the gas, r²SCAN+rVV10 with zero-point terms was off by 0.18 eV on average (8%), and missed our mark on the changes between like reactions (0.28 eV off, or about 100% of their mean size). On those molecules ωB97M-V (7%) and CCSD(T) (5%) met our marks. The highest step of one atom's removal didn't predict the measured activation energies of eight whole etches of Si and SiO₂, and missed our mark. Three of those, all by halogens or their atoms, had a stage for which no path to a stable product was found, and the other five were off by 0.8 eV on average (about 80%). These checks, and any counts of repeated searches, are from calculations in our DFT code, another code. The quickest 26 of 28 steps that were searched afresh in both codes had the same sort of outcome, though in one a search found only a part of the path. Their r²SCAN+rVV10 barriers and other energies differed by a mean 0.018 eV (under 2%), and by at most 0.05 eV but for two reaction energies (0.13 and 0.28 eV), whose searches probably found different products. The other 2 weren't compared. RPBE has no dispersion term, so can put a state that dispersion binds, as it does a large adsorbed molecule, far too high. The methods' agreement is therefore also counted without it. A value “on a cluster” is a hybrid's on the slab, corrected to the named method on a cluster that is cut from it, and so isn't independent of that hybrid's."}, {"for": ["2, (*O)SiF₃, bond to *O (a back bond)"], "about": "Plane-wave PAW DFT on slabs in VASP 6.6.1, with no zero-point terms. A learned potential proposed the structures, r²SCAN+rVV10 converged them, and any other method is a single point on those. Where 17 saddles from the same search were set against experiments, mostly for small molecules on silicon and metals, r²SCAN+rVV10's energy from the gas was off by 0.38 eV on average (70% of their mean size), and too low in 16. Against seven measured activation energies of eliminations from silanes, halodisilanes and germanes in the gas, r²SCAN+rVV10 with zero-point terms was off by 0.18 eV on average (8%), and missed our mark on the changes between like reactions (0.28 eV off, or about 100% of their mean size). On those molecules ωB97M-V (7%) and CCSD(T) (5%) met our marks. The highest step of one atom's removal didn't predict the measured activation energies of eight whole etches of Si and SiO₂, and missed our mark. Three of those, all by halogens or their atoms, had a stage for which no path to a stable product was found, and the other five were off by 0.8 eV on average (about 80%). These checks, and any counts of repeated searches, are from calculations in our DFT code, another code. The quickest 26 of 28 steps that were searched afresh in both codes had the same sort of outcome, though in one a search found only a part of the path. Their r²SCAN+rVV10 barriers and other energies differed by a mean 0.018 eV (under 2%), and by at most 0.05 eV but for two reaction energies (0.13 and 0.28 eV), whose searches probably found different products. The other 2 weren't compared. RPBE has no dispersion term, so can put a state that dispersion binds, as it does a large adsorbed molecule, far too high. The methods' agreement is therefore also counted without it."}], "members": [{"member": "0, (*O)₃SiF, bond to *O (a back bond)", "note": "Its own record lists a doubt. It's to the lowest product found, which is at another bond or site than the path. The path's own is +0.05 eV in r²SCAN+rVV10.", "r²SCAN+rVV10": -0.45, "HSE06-D3(BJ)": -0.31, "rev-vdW-DF2": -0.35, "RPBE": -0.06}, {"member": "2, (*O)SiF₃, bond to *O (a back bond)", "note": "Its own record lists a doubt. It's to the lowest product found. The path's own is -0.10 eV in r²SCAN+rVV10.", "r²SCAN+rVV10": -0.18, "HSE06-D3(BJ)": -0.1, "rev-vdW-DF2": -0.2, "RPBE": -0.53}], "agreement": {"margin": 0.03, "all methods but RPBE": {"on_each_member's_sign": {"agree": 2, "disagree": 0}, "on_each_pair's_order": {"agree": 1, "disagree": 0}}, "all methods": {"on_each_member's_sign": {"agree": 2, "disagree": 0}, "on_each_pair's_order": {"agree": 0, "disagree": 1}}, "HSE06-D3(BJ) against r²SCAN+rVV10": {"on_each_member's_sign": {"agree": 2, "disagree": 0}, "on_each_pair's_order": {"agree": 1, "disagree": 0}, "mean_difference": 0.11, "mean_absolute_difference_as_percent_of_the_mean_size": 34.9, "mean_absolute_difference_in_changes_between_members_as_percent_of_their_mean_size": 22.2}, "rev-vdW-DF2 against r²SCAN+rVV10": {"on_each_member's_sign": {"agree": 2, "disagree": 0}, "on_each_pair's_order": {"agree": 1, "disagree": 0}, "mean_difference": 0.04, "mean_absolute_difference_as_percent_of_the_mean_size": 19.0, "mean_absolute_difference_in_changes_between_members_as_percent_of_their_mean_size": 44.4}, "RPBE against r²SCAN+rVV10": {"on_each_member's_sign": {"agree": 2, "disagree": 0}, "on_each_pair's_order": {"agree": 0, "disagree": 1}, "mean_difference": 0.02, "mean_absolute_difference_as_percent_of_the_mean_size": 117.5, "mean_absolute_difference_in_changes_between_members_as_percent_of_their_mean_size": 274.1}}}]}